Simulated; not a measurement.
{"fragment": "Ta(NH3)Cp", "formula": "TaC5H8N", "abbreviations": {"Cp": "cyclopentadienyl, C5H5"}, "face": "ε-TaN(10-11)", "about": "Part of a network of reactions for the thermal atomic layer deposition of TaN on itself. The slab was cut from the crystal at rev-vdW-DF2's lattice (a = 5.210, c = 2.913 Å), and is 9.2 Å thick, with its lowest 58% of atoms held and N outermost. In rev-vdW-DF2 it had the lowest surface energy of 12 endings with the film's own formula, of 4 low-index faces that aren't polar, each in its smallest cell. In rev-vdW-DF2's tests of this slab with Cl, CO and an adatom, a finer k-mesh than the energies' moved an energy of adsorption by up to 0.02 eV (0.7%), a wider cell (where the site was the same) by 0.006 eV (0.3%), and more held layers by 0.03 eV (1.1%), where the percentages are of those energies' mean size. Vibrations are taken on a rigid slab, so by the reduced mass the stretch of a bond to one of its N, other than H's, can be a quarter or more too low. The film is taken to be this form of the crystal, though it may grow in another, or be amorphous.", "method": "Plane-wave PAW DFT. rev-vdW-DF2 made the structures and vibrations, from starts that learned potentials proposed, and r²SCAN+rVV10, optB88-vdW and RPBE are single points on those structures. optB88-vdW is close kin to rev-vdW-DF2, so their agreement shows little, and RPBE has no dispersion, so it binds large fragments too weakly. A star marks what is adsorbed. Each fragment is alone in its cell on a clean face, where a film that grows is crowded and rough. Energies are electronic, with no zero-point energy unless they say so. The slab is Ta48N48, with its lowest 56 atoms held, in a cell of 1.12 nm² by 27.5 Å, with a dipole correction. Its k-mesh is 2×2 shifted for structures and 3×3 shifted for energies, which are extrapolated from a Gaussian smearing of 0.2 eV. Each energy had a search for lower electronic states. rev-vdW-DF2's also tested for a magnet, and the other methods have spin only where it found one. Free molecules and solids were relaxed in rev-vdW-DF2 too, in cells and meshes of their own, and each method has one cutoff for them and the slab. Atoms count as bonded within 1.22 times the sum of their covalent radii plus 0.1 Å, and hollows of different stacking aren't told apart. Wavenumbers are with the slab held still, so by the reduced mass the stretch of a bond to one of its atoms is too low, by up to about half where that atom is much the lighter.", "search": "The learned potential PET-MAD relaxed 112 starts, which were made by docking it at random sites. It then tried 96 changes to the lowest. Another learned potential relaxed 144 more starts. DFT relaxed 6 of the proposed structures. Its state came from none of those searches' starts, but from a second search or a saddle's descent.", "known_errors": ["Against 9 binding energies of H, O and small molecules on Ru, Rh and Ir, derived from measurements, the mean absolute error was 0.33 eV (29% of the mean size) in rev-vdW-DF2, 0.49 (43%) in r²SCAN+rVV10, 0.33 (29%) in optB88-vdW and 0.29 (25%) in RPBE. In rev-vdW-DF2, all of them were too strong. RPBE's error is mostly that of NH₃ and two alkanes, which it binds too weakly or not at all. In rev-vdW-DF2, 7 differences between them of over 0.2 eV (0.61 on average) were 25% off, and 100% had the right sign. So rev-vdW-DF2 missed our pass mark (0.2 eV and 25%, with differences under 50% off and 85% right in sign). Trends between faces are barely tested. No measured case had a halogen, a precursor or a large ligand, or was on Mo or a compound.", "In all 26 whole reactions that were checked against tabulated enthalpies (of metal halides, carbonyls and RuO₄), all four methods put the way from the gaseous precursor to the film too far uphill, by a mean 1.6 to 1.9 eV a molecule (47% to 57% of the mean size). Their spread doesn't show this error, and how it's shared among the steps is unknown.", "A random 75 early fragments were searched again, about three times as hard and from another seed. In rev-vdW-DF2 that found a state over 0.1 eV lower (3% of a mean formation energy) in 6 of them, by at most 0.8 eV. The larger ones among them had had about 50 to 65 starts on PET-MAD, where later ones have 112."], "first_starts_that_became_something_else_on_PET-MAD": {"TaH(cyclo[CCHCHCHCH])(NH3)*": 11, "Ta(Cp)* + NH3*": 10, "Ta(cyclo[CCHCHCHCH])(NH3)* + H*": 2}, "formation_energy_eV": {"reaction": "Ta(solid) + 5 CH4(g) + NH3(g) → Ta(NH3)(Cp)* + 7.5 H2(g)", "rev-vdW-DF2": 2.83, "r²SCAN+rVV10": 3.21, "optB88-vdW": 2.89, "RPBE": 5.39, "range": "2.56 eV, 72% of their mean size (0.38 eV without RPBE)", "signs": "agree"}, "in_rev-vdW-DF2": {"bonded": "Ta to 2 N and 4 Ta; C to 3 Ta; C to 2 Ta; C to 1 Ta (×2)", "bonds_to_the_slab_Å": {"Ta1–N(s)": [1.98, 2.17], "Ta1–Ta(s)": [2.85, 2.87, 2.95, 3.63], "C2–Ta(s)": [2.42, 2.63, 2.7], "C4–Ta(s)": [2.37, 2.41], "C6–Ta(s)": [2.32], "C10–Ta(s)": [2.36]}, "own_bonds_Å": {"C2–C4": 1.52, "Ta1–C6": 2.4, "C4–C6": 1.54, "Ta1–C8": 2.11, "C6–C8": 1.51, "Ta1–C10": 2.34, "C2–C10": 1.51, "C8–C10": 1.51, "Ta1–N12": 2.35}, "bader_charge_e": -0.15, "bader_charges_e": {"Ta1": 1.65, "C2": -0.39, "C4": -0.42, "C6": -0.39, "C8": -0.34, "C10": -0.37, "N12": -1.12}, "work_function_eV": {"clean": 4.28, "with_it": 3.27}, "d_band_centre_of_the_bonded_atoms_when_clean_eV": 0.94, "largest_move_of_a_slab_atom_Å": 0.19, "wavenumbers_cm-1": "93 109 143 157 171 206 217 246 297 330 341 394 448 550 577 592 628 682 708 741 819 847 865 888 909 948 962 979 1043 1106 1146 1165 1204 1208 1255 1583 1596 2667 2990 2996 2999 3012 3256 3350 3418", "poses_and_their_eV_above_it_on_the_structures_mesh": [["Ta to 2 N and 4 Ta; C to 3 Ta; C to 2 Ta; C to 1 Ta (×2)", 0.0], ["Ta to 2 N and 3 Ta", 0.39], ["Ta to 2 N and 4 Ta; C to 1 Ta", 0.46], ["Ta to 1 N and 4 Ta; C to 1 Ta", 0.5], ["Ta to 2 N and 4 Ta", 0.64]], "structure_Å": "Ta1 0.00 0.00 1.04; C2 2.06 -2.61 0.90; H3 2.44 -3.55 1.38; C4 3.02 -1.44 0.97; H5 4.02 -1.65 1.38; C6 2.27 -0.35 1.75; H7 2.90 0.35 2.31; C8 1.14 -0.99 2.52; H9 1.24 -1.16 3.59; C10 0.79 -2.14 1.58; H11 0.10 -2.90 1.94; N12 0.13 1.96 2.33; H13 1.09 2.32 2.36; H14 -0.46 2.73 1.97; H15 -0.16 1.78 3.30; Ta(s) -1.75 0.47 -1.28; Ta(s) 0.31 -2.24 -0.73; Ta(s) 0.24 3.07 -0.89; N(s) 0.32 1.04 -0.83; Ta(s) 2.40 0.34 -0.47; N(s) -1.35 -1.11 0.11; Ta(s) 3.70 -2.22 -1.21; Ta(s) 2.44 -4.78 -0.54"}, "run_times": ["a search for a fragment's poses with the learned potential PET-MAD (111 atoms): 967 s on 16 vCPUs (AMD EPYC).", "relaxations with a learned potential, and not DFT (111 atoms): 33 s on one shared H100.", "rev-vdW-DF2 relaxation of a slab, 7 runs (96 to 111 atoms): 72 to 1,082 s each on 16 vCPUs (AMD EPYC, Intel Xeon).", "rev-vdW-DF2 single point on a slab, with a search for lower electronic states, 3 runs (96 to 111 atoms): 88 to 774 s each on 16 vCPUs (AMD EPYC, Intel Xeon).", "r²SCAN+rVV10 single point on a slab, with a search for lower electronic states, 2 runs (96 to 111 atoms): 252 to 280 s each on 16 vCPUs (AMD EPYC).", "optB88-vdW single point on a slab, with a search for lower electronic states, 2 runs (96 to 111 atoms): 127 to 215 s each on 16 vCPUs (Intel Xeon).", "RPBE single point on a slab, with a search for lower electronic states, 2 runs (96 to 111 atoms): 103 to 262 s each on 16 vCPUs (AMD EPYC, Intel Xeon).", "rev-vdW-DF2 force constants of an adsorbate by finite differences in the DFT code, 3 runs (111 atoms): 721 to 953 s each on 16 vCPUs (AMD EPYC)."]}